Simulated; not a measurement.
{"material": "amorphous SiO₂/largely crystalline HfO₂ with an oxide layer of Po, at 10.9×10¹⁴ cations/cm²", "family": "thinner and thicker dipole layers between amorphous silica and largely crystalline hafnia", "design": {"dopant": "Po", "codopant": null, "share": 50, "cations": 12}, "added_cations_1e14_per_cm2": {"Po": 10.88}, "method": "Learned potentials made this structure. NEP89 quenched the two films, and PET-MAD relaxed them, and then, with every mass set to 25 u, melted the middle of the stack at 5000 K, held it at 3200 K for 4.5 ps, cooled it to 1400 K in 9 ps and then to 100 K, and relaxed it. r²SCAN at 500 eV (PAW, Γ point, dipole correction) then relaxed it for up to 12 steps, towards 0.12 eV/Å. Atoms tagged 0 stayed where the potentials put them, and those tagged 2 moved as one body. The undoped stacks' and crystalline oxides' values were calculated beforehand in the DFT code, with the same PAW files. A threshold shift is the vacuum step of a blank, which is the same stack with a layer of HfO₂, less this stack's. The blank's layer has as many cations as this one. What HSE06 adds to the blank is taken from a blank with eight. No cell was tested for whether bonds still join the silica to the hafnia.", "check_against_measurements": "At this dose the method failed its check. With La, Al and Y, mean shifts from the blank were 0.37 V off, where predicting no shift gives 0.29, though the three came out in the measured order. From the stack with no layer, which wasn't the check's zero, they were 0.20 V off. The measured values were interpolated or scaled from other doses, and the other elements and quantities are unchecked at this one. No measured shift was compared for Po.", "limits": "There is no silicon channel, gate metal or fixed charge, and the layer was put at the interface by hand. The potentials have no explicit long-range electrostatics. PET-MAD's energies favour large dipoles more than r²SCAN's do, so it probably exaggerates differences between layers. The slab's free faces can set its gap. The melt's height is fixed by an assumed volume for each oxide, which the added thickness mostly repeats.", "note": "This is one small glass. Its step scatters from glass to glass by 0.6 to 1.2 V, depending on the layer, so only the mean of many is a prediction. A state's shares are as the DFT code divides it among the atoms, and another division would give other shares.", "zero_of_the_shifts": "The blank only adds HfO₂ to HfO₂, which should shift nothing, yet its vacuum step lies 0.41 ± 0.05 V from that of the stack with no layer, for an unknown cause. So the zero of these shifts is unsure by about that much, and those from the blank were mostly more negative than the measured ones.", "threshold_shift_of_all_cells_V": {"mean": -0.994, "standard_error": 0.062, "cells": 125, "mean_from_the_stack_with_no_layer": -0.578}, "r2SCAN": {"vacuum_step_hafnia_less_silica_eV": -0.936, "slab_gap_eV": 3.025, "highest_filled_state_shares": {"O": 0.83, "Si": 0.01, "Hf": 0.02, "Po": 0.14}, "lowest_empty_state_shares": {"O": 0.47, "Si": 0.0, "Hf": 0.11, "Po": 0.42}, "threshold_shift_V": -1.151, "largest_force_left_eV_per_angstrom": 0.113, "dopants": {"Po": {"effective_coordination_number": 4.36, "oxygen_bond_angstrom": 2.136, "share_of_its_oxygens_on_Si": 0.36, "share_of_its_oxygens_on_Hf": 0.5}}, "Si_O_Si_bridges": 39, "oxygens_on_one_Si": 18, "O_O_bonds": 0}, "structure_from_the_learned_potentials": {"cell_angstrom": [10.5, 10.5, 31.0], "elements": "O O Si O Si O O O O O Si Si O O O O O O O Si O O Si O O O O O Si O O O O Si O Si O Si O O Si O O O Si O O O Si O Si Si Si Si Si O O O O O O O O O Si Si Si Si O Si O Si O O O Hf O O O O O O O Hf Hf O O O O O Hf Hf O O O O O O Hf Hf O O Hf O Hf O O Hf Hf O Hf Hf O O Hf O Hf O O Hf O O O O O O Hf O Hf O O Hf O O O Hf O Hf Hf O O Hf Hf O O Po Po O O O Po O Po O O O O O Po O O Po Po O Po O O O O Po O O O Po O Po O O Po O", "tags": "111011001000011111000100110010101011101010011011010000000011000001111111212212121112222111212211112111111221122112221222212122221122111211222112111111111111111111111111111111111111", "positions_angstrom": [[9.046, 5.835, 11.058], [10.114, 3.894, 8.976], [1.498, 0.681, 9.233], [2.556, 7.418, 8.568], [3.456, 1.819, 11.547], [3.913, 3.365, 11.336], [2.048, 0.667, 7.741], [3.734, 3.728, 5.808], [1.389, 9.623, 9.703], [0.396, 8.59, 7.524], [4.088, 7.032, 8.218], [5.14, 9.681, 6.689], [4.251, 5.845, 7.13], [7.214, 3.466, 14.859], [0.727, 0.898, 14.452], [8.745, 2.199, 10.679], [7.36, 0.23, 12.319], [0.202, 7.309, 9.727], [7.866, 5.01, 7.418], [4.957, 4.532, 6.492], [5.914, 10.472, 7.89], [8.209, 10.341, 9.42], [1.022, 4.642, 8.381], [4.654, 8.32, 7.428], [0.422, 3.381, 18.129], [6.192, 8.811, 9.958], [7.579, 8.41, 7.719], [7.849, 2.363, 8.158], [8.108, 4.302, 13.813], [9.134, 9.117, 5.647], [9.605, 3.693, 13.851], [1.551, 3.405, 7.469], [7.123, 4.401, 9.766], [1.189, 8.236, 8.872], [2.749, 1.65, 12.986], [7.562, 5.213, 11.074], [6.608, 6.555, 11.343], [7.139, 3.821, 8.238], [4.051, 2.769, 18.979], [9.204, 5.132, 5.276], [10.024, 7.145, 11.191], [6.347, 9.361, 5.613], [3.873, 10.435, 6.016], [2.079, 4.993, 9.485], [2.156, 0.43, 13.877], [7.524, 7.031, 5.532], [5.77, 1.464, 14.046], [10.484, 1.297, 9.108], [2.306, 0.413, 6.158], [2.46, 1.405, 10.312], [7.704, 5.474, 5.87], [7.001, 9.549, 8.714], [0.225, 5.644, 5.663], [2.143, 3.384, 5.928], [7.676, 8.526, 6.094], [5.615, 3.677, 7.709], [6.231, 4.824, 5.463], [2.024, 1.841, 5.424], [4.903, 6.554, 9.496], [5.449, 9.414, 13.364], [0.423, 7.21, 5.207], [0.58, 5.734, 7.257], [1.295, 9.807, 5.492], [1.266, 4.502, 5.098], [0.193, 8.676, 5.932], [5.502, 7.527, 10.645], [6.479, 2.101, 15.37], [9.312, 2.482, 9.182], [7.365, 4.259, 12.364], [5.818, 0.423, 12.818], [3.836, 6.994, 15.863], [8.208, 0.369, 17.336], [9.138, 6.934, 24.067], [5.319, 0.728, 20.21], [7.388, 9.686, 25.84], [5.641, 8.398, 25.461], [7.521, 1.02, 15.975], [2.143, 4.414, 23.877], [1.358, 1.182, 17.257], [3.892, 2.004, 25.899], [9.091, 5.457, 19.785], [5.578, 5.19, 19.916], [9.097, 5.208, 16.907], [9.144, 3.155, 25.465], [0.39, 0.57, 24.366], [5.646, 4.406, 23.88], [0.394, 2.004, 25.894], [6.88, 2.765, 21.381], [7.555, 0.157, 21.905], [4.152, 5.794, 22.22], [9.139, 8.398, 25.459], [0.456, 1.551, 19.127], [3.886, 9.688, 25.835], [7.39, 7.246, 25.887], [8.761, 7.86, 20.928], [1.646, 3.729, 15.143], [3.53, 8.537, 21.175], [4.043, 3.123, 21.939], [7.39, 5.815, 24.36], [5.681, 4.218, 21.83], [3.483, 4.642, 17.083], [5.849, 7.829, 20.414], [9.33, 9.654, 21.674], [1.533, 2.767, 20.586], [2.031, 9.786, 21.715], [3.887, 7.248, 25.886], [3.89, 4.443, 25.832], [3.978, 6.677, 20.467], [5.788, 7.512, 17.204], [0.386, 9.689, 25.831], [3.888, 5.817, 24.36], [0.15, 6.741, 20.411], [7.192, 5.698, 22.158], [7.394, 2.002, 25.902], [3.891, 0.57, 24.373], [0.392, 4.445, 25.828], [3.526, 1.885, 20.607], [5.644, 9.656, 23.882], [2.141, 6.936, 24.063], [5.644, 3.152, 25.467], [2.143, 1.684, 24.078], [0.796, 6.935, 15.835], [5.64, 6.93, 24.07], [2.222, 8.914, 17.451], [2.138, 9.66, 23.877], [9.142, 4.409, 23.877], [2.143, 3.156, 25.463], [5.643, 1.681, 24.085], [9.039, 3.996, 18.402], [0.386, 0.43, 22.299], [9.141, 1.684, 24.081], [7.392, 0.567, 24.374], [0.291, 5.374, 21.986], [7.454, 7.213, 18.289], [8.28, 5.911, 14.154], [2.139, 8.4, 25.456], [2.066, 6.361, 19.949], [7.394, 6.533, 20.317], [0.389, 5.819, 24.355], [7.395, 4.442, 25.835], [9.134, 9.659, 23.88], [7.603, 1.494, 20.028], [5.315, 3.912, 18.076], [0.391, 7.249, 25.882], [5.063, 9.346, 16.888], [0.693, 5.276, 13.916], [2.837, 5.132, 11.408], [1.321, 4.135, 12.239], [4.238, 7.091, 18.455], [7.089, 8.008, 15.662], [4.357, 5.025, 15.282], [9.49, 0.293, 20.063], [9.324, 7.363, 16.839], [0.744, 6.799, 12.201], [5.365, 2.65, 16.409], [0.614, 8.397, 21.499], [9.16, 9.637, 16.995], [7.142, 0.195, 18.528], [2.275, 6.83, 17.421], [5.427, 6.683, 13.816], [3.186, 10.478, 15.092], [7.194, 7.664, 13.711], [0.313, 2.377, 15.887], [2.828, 5.864, 13.653], [9.053, 0.164, 11.238], [0.068, 7.355, 18.467], [2.167, 9.61, 12.926], [2.057, 0.383, 19.985], [3.718, 0.412, 22.246], [5.451, 9.631, 21.482], [9.113, 8.433, 11.604], [9.134, 1.663, 17.932], [4.192, 7.835, 11.56], [3.438, 10.483, 17.152], [9.46, 2.824, 20.338], [3.66, 8.176, 13.566], [4.817, 0.898, 11.626], [5.893, 5.477, 16.673], [0.143, 3.336, 21.978], [7.145, 3.194, 18.684]]}, "structure_after_r2SCAN": {"cell_angstrom": [10.5, 10.5, 31.0], "elements": "O O Si O Si O O O O O Si Si O O O O O O O Si O O Si O O O O O Si O O O O Si O Si O Si O O Si O O O Si O O O Si O Si Si Si Si Si O O O O O O O O O Si Si Si Si O Si O Si O O O Hf O O O O O O O Hf Hf O O O O O Hf Hf O O O O O O Hf Hf O O Hf O Hf O O Hf Hf O Hf Hf O O Hf O Hf O O Hf O O O O O O Hf O Hf O O Hf O O O Hf O Hf Hf O O Hf Hf O O Po Po O O O Po O Po O O O O O Po O O Po Po O Po O O O O Po O O O Po O Po O O Po O", "tags": "111011001000011111000100110010101011101010011011010000000011000001111111212212121112222111212211112111111221122112221222212122221122111211222112111111111111111111111111111111111111", "positions_angstrom": [[9.047, 5.882, 11.024], [10.11, 3.894, 8.957], [1.501, 0.683, 9.235], [2.556, 7.418, 8.568], [3.424, 1.852, 11.567], [3.836, 3.416, 11.376], [2.048, 0.667, 7.741], [3.734, 3.728, 5.808], [1.396, 9.625, 9.706], [0.396, 8.59, 7.524], [4.088, 7.032, 8.218], [5.14, 9.681, 6.689], [4.251, 5.845, 7.13], [7.105, 3.728, 14.866], [0.73, 1.054, 14.615], [8.75, 2.228, 10.675], [7.343, 0.282, 12.362], [0.203, 7.324, 9.734], [7.866, 5.01, 7.418], [4.957, 4.532, 6.492], [5.914, 10.472, 7.89], [8.202, 10.348, 9.425], [1.022, 4.642, 8.381], [4.654, 8.32, 7.428], [0.423, 3.639, 18.211], [6.203, 8.81, 9.961], [7.579, 8.41, 7.719], [7.849, 2.363, 8.158], [8.129, 4.44, 13.846], [9.134, 9.117, 5.647], [9.605, 3.833, 14.052], [1.551, 3.405, 7.469], [7.125, 4.417, 9.766], [1.189, 8.236, 8.872], [2.652, 1.665, 12.967], [7.577, 5.24, 11.067], [6.596, 6.56, 11.356], [7.139, 3.821, 8.238], [4.062, 2.899, 19.008], [9.204, 5.132, 5.276], [10.005, 7.196, 11.194], [6.347, 9.361, 5.613], [3.873, 10.435, 6.016], [2.04, 4.99, 9.526], [2.122, 0.524, 13.997], [7.524, 7.031, 5.532], [5.79, 1.616, 14.078], [10.484, 1.29, 9.128], [2.306, 0.413, 6.158], [2.471, 1.416, 10.302], [7.704, 5.474, 5.87], [7.001, 9.549, 8.714], [0.225, 5.644, 5.663], [2.143, 3.384, 5.928], [7.676, 8.526, 6.094], [5.615, 3.677, 7.709], [6.231, 4.824, 5.463], [2.024, 1.841, 5.424], [4.879, 6.568, 9.515], [5.44, 9.527, 13.477], [0.423, 7.21, 5.207], [0.58, 5.734, 7.257], [1.295, 9.807, 5.492], [1.266, 4.502, 5.098], [0.193, 8.676, 5.932], [5.494, 7.538, 10.657], [6.439, 2.335, 15.393], [9.314, 2.485, 9.175], [7.451, 4.297, 12.372], [5.808, 0.514, 12.897], [3.835, 7.189, 15.888], [8.192, 0.656, 17.386], [9.101, 7.193, 24.15], [5.33, 0.946, 20.338], [7.351, 9.946, 25.923], [5.604, 8.657, 25.544], [7.538, 1.338, 16.024], [2.106, 4.673, 23.96], [1.428, 1.432, 17.386], [3.855, 2.263, 25.982], [9.078, 5.706, 19.851], [5.546, 5.418, 19.965], [9.03, 5.462, 16.999], [9.108, 3.414, 25.548], [0.353, 0.829, 24.449], [5.609, 4.665, 23.963], [0.357, 2.263, 25.977], [6.83, 3.03, 21.468], [7.503, 0.359, 21.978], [4.119, 6.069, 22.269], [9.102, 8.658, 25.542], [0.457, 1.784, 19.227], [3.849, 9.947, 25.918], [7.353, 7.505, 25.97], [8.737, 8.118, 20.977], [1.71, 3.952, 15.236], [3.505, 8.783, 21.281], [4.011, 3.384, 21.983], [7.353, 6.074, 24.444], [5.63, 4.499, 21.92], [3.452, 4.881, 17.249], [5.843, 8.088, 20.51], [9.316, 9.903, 21.757], [1.514, 3.006, 20.688], [2.008, 10.024, 21.815], [3.85, 7.507, 25.97], [3.853, 4.702, 25.915], [3.96, 6.958, 20.521], [5.751, 7.718, 17.228], [0.349, 9.948, 25.914], [3.852, 6.076, 24.444], [0.126, 7.001, 20.476], [7.16, 5.967, 22.218], [7.357, 2.261, 25.984], [3.854, 0.829, 24.456], [0.355, 4.704, 25.911], [3.534, 2.101, 20.69], [5.607, 9.916, 23.965], [2.104, 7.196, 24.146], [5.608, 3.411, 25.55], [2.106, 1.943, 24.161], [0.811, 7.022, 15.851], [5.603, 7.19, 24.153], [2.214, 9.152, 17.43], [2.101, 9.919, 23.96], [9.106, 4.668, 23.96], [2.106, 3.415, 25.546], [5.606, 1.94, 24.168], [9.041, 4.229, 18.474], [0.356, 0.695, 22.374], [9.104, 1.944, 24.164], [7.355, 0.826, 24.457], [0.294, 5.635, 22.043], [7.444, 7.472, 18.318], [8.327, 6.068, 14.084], [2.102, 8.659, 25.539], [2.044, 6.647, 19.955], [7.377, 6.786, 20.391], [0.352, 6.078, 24.438], [7.358, 4.702, 25.918], [9.097, 9.919, 23.963], [7.539, 1.736, 20.15], [5.314, 4.108, 18.188], [0.354, 7.508, 25.966], [5.093, 9.557, 16.878], [0.689, 5.478, 14.021], [2.755, 5.153, 11.454], [1.276, 4.223, 12.351], [4.225, 7.374, 18.501], [7.119, 8.069, 15.666], [4.301, 5.162, 15.432], [9.461, 0.54, 20.139], [9.245, 7.605, 16.933], [0.709, 6.874, 12.224], [5.315, 2.866, 16.439], [0.577, 8.652, 21.586], [9.043, 9.852, 17.048], [7.111, 0.541, 18.568], [2.221, 7.067, 17.498], [5.434, 6.73, 13.862], [3.246, 10.778, 15.185], [7.147, 7.747, 13.721], [0.385, 2.592, 16.004], [2.816, 6.052, 13.677], [8.992, 0.21, 11.238], [0.048, 7.614, 18.528], [2.068, 9.616, 13.188], [2.046, 0.612, 20.076], [3.692, 0.665, 22.334], [5.44, 9.865, 21.628], [9.109, 8.491, 11.604], [9.2, 1.898, 17.93], [4.234, 7.895, 11.61], [3.477, 10.694, 17.206], [9.432, 3.063, 20.423], [3.655, 8.204, 13.631], [4.802, 0.966, 11.693], [5.857, 5.644, 16.751], [0.12, 3.605, 22.051], [7.151, 3.417, 18.756]]}, "run_times": ["melt and quench of 2 cells with the learned potential PET-MAD, 64 runs (180 atoms): 2,282 to 5,614 s each on 4 vCPUs (AMD EPYC, Intel Xeon).", "r²SCAN relaxation, 125 runs (180 atoms): 620 to 2,383 s each on 16 vCPUs (AMD EPYC, Intel Xeon).", "HSE06 single point, 4 runs (180 atoms): 995 to 1,113 s each on 16 vCPUs (AMD EPYC)."]}